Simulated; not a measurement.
{"formula": "EuTiSbO6", "space_group": "P312", "property": "effective masses", "method": {"name": "r²SCAN without spin–orbit coupling or phonons, as the bare bands' conductivity masses, averaged over each edge's carriers at 300 K", "program": "The DFT code and BoltzTraP2 26.3.1"}, "notes": ["A carrier's mass is the harmonic mean over directions.", "The distance to the next band is the least at one k-point, among the states within 0.1 eV of the edge.", "The masses are averaged over magnetic domains.", "A density-of-states mass is that of one band with both spins which would hold as many carriers.", "Spin–orbit coupling on its heavy atoms can change the masses markedly.", "The moments are held in their order, which a real crystal may have lost at 300 K. Another order, even of nearly the same energy, can halve or double a heavy mass.", "Coordinates of k are in the reciprocal axes of the conventional cell.", "The remaining notes are on the crystal's structure and ground state.", "r²SCAN puts Eu's filled 4f levels too high, which narrows the gap of a compound of divalent Eu or closes it, and its volume can be 5% too small. It also binds trivalent Eu too weakly, by about 0.6 eV for each Eu atom beyond its usual error, in our test against measurement.", "Beside the open 4f shell of trivalent Ce, Eu or Yb, the gap in r²SCAN usually opens at the 4f levels, and was 4 to 8 times too narrow in our tests on five oxides.", "r²SCAN can choose the wrong magnetic order, or give one to a crystal that really has none."], "caution": "Some of these results are doubtful; see the notes after them.", "values": {"electron_mass_mₑ": 10, "electron_masses_by_direction_mₑ": {"in the ab plane": 10, "along c": 11}, "electron_density_of_states_mass_mₑ": 7.2, "effective_density_of_conduction_states_at_300_K_per_cm3": 4.9e+20, "conduction_bottom_at": "M", "distance_to_the_next_conduction_band_of_its_spin_eV": 2.61, "distance_to_the_conduction_bottom_of_the_other_spin_eV": 2.62, "hole_mass_mₑ": 5.0, "hole_masses_by_direction_mₑ": {"in the ab plane": 5.9, "along c": 3.8}, "hole_density_of_states_mass_mₑ": 4.6, "effective_density_of_valence_states_at_300_K_per_cm3": 2.5e+20, "valence_top_at": "L", "distance_to_the_next_valence_band_of_its_spin_eV": 0.01, "distance_to_the_valence_top_of_the_other_spin_eV": 0.3}, "structure": {"cell": {"a": 5.194, "c": 4.974}, "sites": [["Eu", "1a", 0, 0, 0], ["Ti", "1d", "1/3", "2/3", 0.5], ["Sb", "1f", "2/3", "1/3", 0.5], ["O", "6l", 0.002, 0.3674, 0.2825]], "relaxed_in": "r²SCAN", "starting_structure": "a calculated one, made by putting other elements into a structure from the Materials Project or the Crystallography Open Database and relaxing it with the learned potential PET-OMat"}, "ground_state": {"method": "r²SCAN", "program": "dft", "energy_above_hull_meV_per_atom": 24, "magnetic_order": "ferromagnetic", "kind_of_order_is_decided_in_this_method": false}, "notes_on_the_results": {"notes": ["HSE06 puts the valence top near k = (0.37, 0, 0), so the holes' masses may differ from these.", "The gap of these bands, 0.54 eV, is well under HSE06's, 3.18, so their edges may be other states than the real ones, or have other shapes.", "The remaining notes are on the crystal's structure and ground state.", "Its Eu has a moment of about 6 μB, which marks it as trivalent, or nearly so. The real trivalent ion has no moment in its ground state, since its orbital moment, which is left out here, cancels its spin. r²SCAN also puts its one empty majority-spin 4f level at or just above the Fermi level, which closes any real gap or makes it far too narrow.", "The magnetic order is undecided, since the lowest states are too close to rank with confidence.", "A distortion to a lower symmetry strains the crystal by up to 0.8% and shifts atoms by up to 0.02 Å, which is averaged out in the structure that is given."], "on_the_method": {"known_error": "We have no test on magnets or on bands as narrow as its electrons' and holes', whose masses depend strongly on the functional, and whose real carriers often hop as small polarons."}}, "run_times": {"this_property": ["r²SCAN single point with band energies, 5 runs (9 atoms, 320 k-points, spin-polarised): from 33 s (bands at 129 k-points) to 78 s (bands at 320 k-points) on 16 vCPUs (Intel Xeon), summing to 4.3 min.", "BoltzTraP2, band interpolation and Boltzmann transport (9 atoms, 7 bands, 478 irreducible k-points): 11 s on 4 vCPUs (AMD EPYC).", "Together these used 69 vCPU-minutes."]}}